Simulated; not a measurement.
{"defect": "a dangling bond on N, backed by two Si", "passivant": "H", "place": "1.8 Å into the amorphous Si₃N₄ from interface 2, the N face, (000-1), of GaN under Si₃N₄", "stack": "Si₃N₄ on the polar faces of GaN", "series": ["one dangling bond's passivants (at H184, a dangling bond on N, backed by two Si) in a stack of Si₃N₄ on the polar faces of GaN, by the passivant", "H on the dangling bonds in a stack of Si₃N₄ on the polar faces of GaN", "H, at the dangling bond that H184 leaves in a stack of Si₃N₄ on the polar faces of Al₀.₂₅Ga₀.₇₅N, and in stacks of the same bonding, by the channel's share of Al"], "model": "The clean cell has 292 atoms and is 11.5 × 11.5 Å in the plane. It repeats 12 Å of GaN and 11 Å of amorphous Si₃N₄, with no vacuum. In the plane the GaN has r²SCAN's lattice constant (a = 3.184 Å). The film is one small network of about 3.0 g/cm³, which stands in for the glass. 10% of its atoms are H, which its band edges and permittivity leave out. Interface 1 has 13 Ga–N bonds to the film. Interface 2 has seven N–Si bonds to the film, with three threefold N atoms left unbonded to it. Both faces' bonding was chosen by counting electrons, to fill every bond and to offset the crystal's polarisation. In r²SCAN the highest filled level, which lies mostly on N in the film, is 0.4 eV over the channel's valence edge. The cell has one twofold N atom, five fourfold N atoms and one fivefold Si atom. The cell is one of 48 networks that were annealed by switching bonds under a model of springs, with 21 H atoms on chosen sorts of site. The learned potential PET-MAD relaxed the lowest, and r²SCAN chose among eight for a low energy, a clean gap, a small field in the channel and a usual density. The cell was aged until 47 anneals and pushes with PET-MAD proposed nothing that r²SCAN put 0.01 eV lower. r²SCAN then relaxed its atoms and its period. A real interface has many local structures, and this is only one.", "method": "Plane-wave PAW DFT in our DFT code, with waves that fade out about a cutoff of 510 eV and end at 561, the one k-point (¼, ¼, ¼) and 0.01 eV of Gaussian smearing. The meta-GGA r²SCAN and the screened hybrid HSE06 each relaxed all the atoms, at a fixed lattice. The learned potential PET-MAD, which knows no charge, relaxed 11 starts of the bare defect and 14 with the passivant, and proposed their forms. Rough neutral single points, and then the relaxed states' orbitals, suggested which charges could be stable with the Fermi level between about 0.0 and 4.8 eV on HSE06's scale below. No charge past ±4 was tried, nor past ±2 in a cell that differs from the clean one only by an O atom or an added H. r²SCAN relaxed the likeliest forms, and any that were built by rule, with the charge +3, +2, +1, 0 or −1 when bare and +2 or 0 with the passivant. In each charge that the passivated one held, it also relaxed any new form among the lowest two that another learned potential found from those forms and 32 or more distortions. HSE06 relaxed the lowest of them, and further starts. Each charge's lowest state was then solved again with a free spin and a search for lower electronic states. A charge counts only if it stays at the defect, and its periodic images are removed by this study's own solution of Komsa and Pasquarello's model for layered dielectrics. The single points are only of the charges that HSE06 holds. So small a cell can't show a shallow level. A layer's band edges are calculated apart, in the same functional on a k-mesh, and lined up by the potential at its inner atoms. They are the bulk material's, and lack a thin layer's confinement, though a monolayer's are those of the lone sheet. A crystal's have r²SCAN's shift from spin–orbit coupling, which nothing else has, and a glass's lie in the tails of its bands. No energy has vibrations or temperature.", "known_errors": "Against 10 measured activation energies of H₂'s reaction with dangling bonds and of the H's loss, with zero-point terms, HSE06 was 0.35 eV off on average (16% of their size). That missed our marks, but beat predicting no change between like cases. The others' mean misses were: HISS 0.36 eV (17%), r²SCAN 0.39 eV (18%). At the Si and Ge of a channel, its barriers counted from H₂ in the gas were on average 0.33 eV too low (21%), and its energies to free an H atom 0.48 eV too high (18%). Some of the measured barriers count from H₂ dissolved in the oxide, which could move that first error by 0.1 eV (6%) either way. Those are all in Si, SiGe, SiC or SiO₂, and no other material's, passivant's or step's energy was checked. r²SCAN's anharmonic X–H stretches were on average 2.6% from 12 measured ones, some of them on free surfaces. That failed our check, as it did no better between like cases than predicting no change. Against 10 measured levels of dangling bonds at Si and SiC under SiO₂, HSE06 was 0.58 eV off on average (28% of the gap). That failed our check, as it did no better between like cases than predicting no change. On Si its +1/0 levels were on average 0.31 eV too low (28%), and its 0/−1 levels 0.13 eV too high (12%). On SiC those of a C adatom over a second-layer C, which may not be the measured centre, were 2.01 eV too high (62%). On the hollow site, which was tried afterwards, its +1/0 level was 0.43 eV too low (13%), and its 0/−1 level 0.92 eV too high (28%). Against 46 measured levels of main-group defects in bulk crystals, placed in the middle of such stacks' channels, HSE06 gave a value for 43, and was 0.13 eV off on average (7% of the gap). That missed our marks, but beat predicting no change between like cases. Against 24 measured levels of transition metals placed likewise, HSE06 was 0.18 eV off on average (13% of the gap). That passed our check. Against 9 measured levels in insulators, which are less surely assigned, HSE06 gave a value for 7, and was 0.54 eV off on average (8% of the insulator's calculated gap), mostly too low. That missed our marks, but beat predicting no change between like cases. Against 36 measured valence offsets at insulators, HSE06 was 0.73 eV off on average (36% of their size), mostly too low. That missed our marks, but beat predicting no change between like cases. HSE06's isotropic hyperfine couplings were a median of 22% from 9 measured ones. That missed our marks, but beat predicting no change between like cases. This stack's HSE06 barrier for holes from amorphous Si₃N₄ into GaN, at its (0001) face, is 0.10 eV (23%) over the median of 4 laboratories' measurements, which span 1.6 eV. This stack's HSE06 barrier for holes from GaN into amorphous Si₃N₄, at its (000-1) face, is 0.51 eV (11% of the latter layer's calculated gap) under the median of 2 laboratories' measurements. At the nitride's K centre (a dangling bond on Si with three N behind it), HSE06 had the neutral's spin on that Si, as measured, at 6 of 6 sites, and the measured negative U at 2 of 6 sites (with no value at 1). The mean of its two levels was 1.22 eV too low (27% of the gap). This is no independent check. A 4×4 k-mesh moved r²SCAN's formation energies of seven defects by up to 0.03 eV (about 1%) in a stack on Si that is 12 Å wide, and a Si vacancy's by 0.18 eV (about 5%) in one of 11 Å. The search for forms had one round unless the method says two, and it can miss a lower one, above all in a glass. After one round, a harder search put some charge over 0.1 eV lower in r²SCAN in 18 of 70 random defects, by 0.55 eV on average (19% of those formation energies) and up to 1.3. After two, a third round did so in 8 of 50 others, by 0.47 eV on average (23% of those formation energies) and up to 1.0. A state with fewer than two unpaired electrons had our DFT code's light search for lower electronic states, and its standard one lowered none of 180 such states. In 139 defects, VASP's r²SCAN levels on the same structures differed by 0.02 eV on average (0.8% of the first layer's HSE06 gap). In 73 cases drawn at random, a wider search from another seed found a passivated form over 0.1 eV lower in r²SCAN for 21, by up to 3.44 eV (74% of its binding energy). In 69 cases, VASP's r²SCAN binding energy on the same structures differed by 0.03 eV on average (0.5%).", "notes": ["The passivated site is the clean stack's own, which was built round this H.", "In each charge the search preferred forms in which the passivant stays as a cap on that atom. One with other bonds can be lower.", "At the valence edge the capped site is only metastable, as HSE06 puts it 1.06 eV over the bare defect and a separate proton. The energies given are the capped site's, and no form with the H as a proton beside the bare defect is counted.", "The lone interstitial: In HSE06's charge +1 it brings the new bonds N175–H293 and Si224–N239.", "In HSE06 the valence band of amorphous Si₃N₄ reaches into the gap of GaN, to 0.34 eV, so a level or a Fermi level under that lies in that band.", "Bare: The defect may have further levels in its own layer's wider gap, since a charge whose orbital lies in the bands of GaN can't be kept on it here.", "Bare: A level within about 1 eV of an edge of amorphous Si₃N₄ may be that of a carrier which the glass traps by itself, beside the defect.", "With the passivant: Other charges were tried only in r²SCAN, which gave none that HSE06 took up. This cell can't show a shallow level.", "With the passivant: The defect may have further levels in its own layer's wider gap, since a charge whose orbital lies in the bands of GaN can't be kept on it here."], "conventions": "Edges, levels and orbitals count from each functional's own valence edge of GaN, where that layer comes nearest to the bare defect, though a lone interstitial inside that layer counts from the edge at its own place. A built-in field makes that edge vary with depth, which moves any energy that changes the charge. A binding energy is what it takes to remove the passivant, and a reaction energy is negative where passivation gives energy off. An energy at an edge or at mid-gap has the Fermi level there in GaN, and each defect in its lowest held charge. Atoms keep their numbers in the clean stack, added ones follow those, and z runs across the layers. Each near atom is at its periodic image nearest the defect, so a bond may cross the cell's edge. An IAO charge is an atom's charge in our DFT code's intrinsic atomic orbitals.", "band_edges_eV": {"HSE06": {"GaN": {"valence": 0.0, "conduction": 3.21}, "amorphous Si₃N₄": {"valence": 0.34, "conduction": 4.78}}, "HISS": {"GaN": {"valence": 0.0, "conduction": 4.06}, "amorphous Si₃N₄": {"valence": 0.26, "conduction": 5.54}}, "TASK": {"GaN": {"valence": 0.0, "conduction": 3.11}, "amorphous Si₃N₄": {"valence": 0.42, "conduction": 4.93}}, "r²SCAN": {"GaN": {"valence": 0.0, "conduction": 2.36}, "amorphous Si₃N₄": {"valence": 0.42, "conduction": 3.97}}, "G₀W₀ from HSE06, in the bulk crystal, on HSE06's scale, with no like correction to the defect's levels": {"known_error": "G₀W₀'s edges aren't shown to be better than the hybrids'. It has no vertex terms or vibrations, its gap of Si is 1.41 eV, or 26% over the 1.12 measured at room temperature, and a start from r²SCAN made seven crystals' gaps 6 to 15% narrower.", "GaN": {"valence": -0.8, "conduction": 3.11}}}, "binding_energy_eV": {"against a free H atom": {"with both in charge 0": {"HSE06": 4.75, "HISS": 4.78, "r²SCAN": 4.66}, "at the valence edge": {"HSE06": 4.75, "HISS": 4.78, "r²SCAN": 4.66}, "at mid-gap": {"HSE06": 4.57, "HISS": 4.61, "r²SCAN": 4.41}, "at the conduction edge": {"HSE06": 2.96, "HISS": 2.58, "r²SCAN": 3.23}}, "against interstitial H, as found at one place 1.8 Å into the amorphous Si₃N₄": {"at the valence edge, where HSE06 gives that the charge +1": {"HSE06": -1.06, "r²SCAN": -0.56}, "at mid-gap, where HSE06 gives that the charge +1": {"HSE06": 0.36, "r²SCAN": 0.37}, "at the conduction edge, where HSE06 gives that the charge +1": {"HSE06": 0.36, "r²SCAN": 0.37}}}, "reaction_energy_at_mid-gap_eV": {"exchanging atoms with H₂ molecules": {"HSE06": -2.3, "HISS": -2.35, "r²SCAN": -2.08}}, "effect on the gap of GaN": {"bare, it has a deep level in the gap; with the passivant, it is neutral across the gap": ["HSE06", "HISS", "r²SCAN"]}, "lowest_held_charges_as_the_Fermi_level_rises_through_that_gap": {"bare": {"HSE06": ["0", "−1"], "HISS": ["0", "−1"], "TASK": ["0", "−1"], "r²SCAN": ["0", "−1"]}, "passivated": {"HSE06": ["0"], "HISS": ["0"], "r²SCAN": ["0"]}}, "charge_transition_levels_eV": {"bare": {"0/−1": {"HSE06": 1.43, "HISS": 1.85, "TASK": 0.98, "r²SCAN": 0.93}}, "passivated": "No deep level was found."}, "agreement_of_the_functionals": {"spread_of_the_binding_energy_at_mid-gap": "0.20 eV, or 4% of HSE06's binding energy", "all_give_the_reaction_with_the_elements_one_sign": true, "all_give_one_effect_on_the_gap": true}, "bare_at_mid-gap_in_HSE06": [{"charge": "−1", "net_spin_moment_mu_B": 0, "atoms": [{"atom": "N183", "bonds_angstrom": {"Si221": 1.644, "Si204": 1.677}, "bond_angles_degrees": [163.7], "iao_charge": -1.13, "iao_charge_in_the_clean_stack": -1.0}], "largest_move_of_a_host_atom_angstrom": {"within 5 Å": 0.32, "beyond": 0.06}, "localised_orbitals": [{"eV": 0.82, "spin": "both", "filling": 1.0, "share_on_the_near_atoms": 0.74, "largest_shares": {"N183": 0.38, "N173": 0.13}}, {"eV": 0.98, "spin": "both", "filling": 1.0, "share_on_the_near_atoms": 0.75, "largest_shares": {"N183": 0.4, "N173": 0.15, "N7": 0.07, "N263": 0.07}}], "included_correction_for_periodic_images_eV": 0.12}], "passivated_in_HSE06": [{"charge": "0", "net_spin_moment_mu_B": 0, "atoms": [{"atom": "N183", "bonds_angstrom": {"H184": 1.025, "Si221": 1.774, "Si204": 1.802}, "bond_angles_degrees": [103.9, 106.1, 146.5], "iao_charge": -1.0, "iao_charge_in_the_clean_stack": -1.0}, {"atom": "H184", "bonds_angstrom": {"N183": 1.025}, "iao_charge": 0.32, "iao_charge_in_the_clean_stack": 0.32}], "distances_across_the_defect_angstrom": {"N183–H184": 1.02}, "largest_move_of_a_host_atom_angstrom": {"within 5 Å": 0.0, "beyond": 0.0}, "included_correction_for_periodic_images_eV": 0.0, "near_atoms_angstrom": {"H184": [-0.4, 0.27, 0.17], "N183": [0.4, -0.27, -0.17], "Si221": [1.84, 0.71, 0.19], "Si204": [-0.27, -1.93, -0.41], "H161": [-0.58, -1.94, 1.63], "N263": [-2.0, -1.87, 0.08], "N9": [1.9, 0.46, 2.05], "N7": [-1.27, 1.2, 2.43], "N237": [-0.89, -2.27, -2.0], "N235": [-1.57, 1.93, -1.96], "N14": [-0.41, -1.84, 2.62], "N251": [3.02, 0.39, -1.18], "N244": [2.15, 2.48, 0.21], "N173": [0.67, -3.28, 0.0], "Ga25": [0.48, 1.73, 2.86], "N282": [1.45, -1.35, -2.82], "Ga30": [1.41, -1.27, 2.93], "Ga19": [-1.73, -0.5, 3.06], "Si226": [2.4, 0.14, -2.9]}}], "hydrogen's_vibrations_in_r²SCAN": {"charge": "0", "stretches_with_only_that_bond's_atoms_moving_per_cm": [{"bond": "N183–H184", "length_angstrom": 1.028, "with_H": {"harmonic": 3339, "anharmonic_fundamental": 3176}, "with_D": {"harmonic": 2440, "anharmonic_fundamental": 2353}}], "harmonic_modes_of_its_H_with_all_other_atoms_held_per_cm": [446, 1241, 3234], "their_zero_point_energy_eV": {"H": 0.305, "D": 0.216}}, "charges_tried_and_not_held_with_the_passivant": {"r²SCAN": {"+2": "a hole lay in the stack's own filled states, wholly or in part"}}, "run_times": ["r²SCAN relaxation in our DFT code, 36 runs (291 to 293 atoms): 60 to 523 s each on 16 vCPUs (AMD EPYC, Intel Xeon, Intel Xeon 6975P-C).", "search of the defect's forms with the learned potential PET-MAD, 4 runs (291 to 293 atoms): 219 to 382 s each on 16 vCPUs (AMD EPYC, Intel Xeon).", "r²SCAN single point with a search for lower states in our DFT code, 8 runs (291 to 293 atoms): 124 to 381 s each on 16 vCPUs (AMD EPYC, Intel Xeon).", "r²SCAN rough single points on the proposed forms in our DFT code, 8 runs (291 to 293 atoms): 72 to 185 s each on 16 vCPUs (AMD EPYC, Intel Xeon).", "HSE06 relaxation in our DFT code, 2 runs (291 to 292 atoms): 520 to 1,907 s each on 16 vCPUs (AMD EPYC, Intel Xeon).", "HSE06 single point with a search for lower states in our DFT code, 4 runs (291 to 292 atoms): 599 to 1,234 s each on 32 vCPUs (AMD EPYC).", "HSE06 relaxation in our DFT code, 3 runs (291 to 292 atoms): 16 to 33 s each on one H100.", "HISS single point with a search for lower states in our DFT code, 2 runs (291 atoms): 60 to 86 s each on one H100.", "HISS single point with a search for lower states in our DFT code, 2 runs (292 atoms): 620 to 803 s each on 32 vCPUs (AMD EPYC).", "TASK single point with a search for lower states in our DFT code, 2 runs (291 atoms): 15 to 20 s each on one H100.", "TASK single point with a search for lower states in our DFT code (292 atoms): 135 s on 16 vCPUs (AMD EPYC).", "relaxations with a learned potential, and not DFT, 7 runs (292 to 293 atoms): 8 to 12 s each on one shared H100.", "r²SCAN displacements of hydrogen in our DFT code (292 atoms): 1,588 s on 16 vCPUs (Intel Xeon).", "HSE06 relaxation in our DFT code, 3 runs (293 atoms): 15 to 26 s each on one H200.", "HSE06 single point with a search for lower states in our DFT code, 3 runs (293 atoms): 36 to 49 s each on one H200."]}